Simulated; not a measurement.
{"formula": "BaCu2SnGe", "space_group": "P4/nmm", "property": "electric field gradients and quadrupole couplings", "method": {"name": "r²SCAN", "program": "dft", "known_error": "In our tests on 74 crystals, 83 quadrupole couplings of various elements lay typically 10% from the measured ones, and within 25% four times in five, though small ones can be far off."}, "notes": ["The gradients are for atoms at rest. Vzz is the tensor's principal value of largest size. A coupling is the size of eQVzz/h, for the isotope's tabulated quadrupole moment Q (Stone, IAEA, INDC(NDS)-0833, 2021). A site's number counts its element's sites in the structure's order.", "Spin–orbit coupling is left out, which can move the gradients at and beside Sn. In our tests it moved some heavy elements' by next to nothing, and Bi's in Bi₂Se₃ by over half."], "caution": "Some of these results are doubtful; see the notes after them.", "structure": {"origin_choice": 2, "cell": {"a": 4.491, "c": 10.686}, "sites": [["Ba", "2c", 0.25, 0.25, 0.2317], ["Cu", "2a", 0.75, 0.25, 0], ["Cu", "2c", 0.25, 0.25, 0.6468], ["Sn", "2b", 0.75, 0.25, 0.5], ["Ge", "2c", 0.25, 0.25, 0.8873]], "relaxed_in": "r²SCAN", "starting_structure": "a calculated one from the Open Quantum Materials Database"}, "values": {"sites": {"Ba": {"Vzz_1e21_V_per_m2": 3.59, "asymmetry": 0.0, "isotope": "137Ba", "quadrupole_coupling_size_MHz": 20.5, "highest_NQR_line_MHz": 10.2}, "Cu1": {"Vzz_1e21_V_per_m2": 0.64, "asymmetry": 0.0, "Vzz_axis": "along c", "isotope": "63Cu", "quadrupole_coupling_size_MHz": 3.42, "highest_NQR_line_MHz": 1.71}, "Cu2": {"Vzz_1e21_V_per_m2": -1.57, "asymmetry": 0.0, "Vzz_axis": "along c (towards a neighbouring Ge)", "isotope": "63Cu", "quadrupole_coupling_size_MHz": 8.35, "highest_NQR_line_MHz": 4.18}, "Sn": {"Vzz_1e21_V_per_m2": -18.7, "asymmetry": 0.0}, "Ge": {"Vzz_1e21_V_per_m2": 1.79, "asymmetry": 0.0, "isotope": "73Ge", "quadrupole_coupling_size_MHz": 8.47, "highest_NQR_line_MHz": 1.41}}}, "ground_state": {"method": "r²SCAN", "program": "dft", "energy_above_hull_meV_per_atom": 71, "magnetic_order": "none"}, "notes_on_the_results": {"notes": ["At Cu1, a coarser mesh of k-points changes the gradient by 5%.", "By Löwdin's projections, Cu1's d orbitals hold 9.70 electrons, and dxy + dx²−y² − (dxz + dyz)/2 − dz² is −0.01, with z along the axis of Vzz; Cu2's d orbitals hold 9.73 electrons, and dxy + dx²−y² − (dxz + dyz)/2 − dz² is 0.00, with z along the axis of Vzz. These counts move charge from anions to cations, so they compare only between sites with like neighbours, and to about 0.03 electron. A positive imbalance makes Vzz more positive, but uneven p orbitals, which aren't counted, often outweigh it.", "At Ba, Sn and Ge, a coarser mesh of k-points may change the gradient by up to a quarter, or by 0.04 × 10²¹ V/m² where it is small."]}, "run_times": {"this_property": ["r²SCAN single point with electric field gradients (10 atoms, 1,960 k-points): 26 s on 16 vCPUs (AMD EPYC).", "r²SCAN single point with electric field gradients (10 atoms, 800 k-points): 44 s on 4 vCPUs (AMD EPYC).", "r²SCAN single point (10 atoms, 384 k-points): 37 s on 4 vCPUs (AMD EPYC).", "Together these used 12 vCPU-minutes."]}}